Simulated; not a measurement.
{"formula": "KPb2Cl5", "space_group": "P2_1/c", "property": "the elastic constants, and the bulk, shear and Young's moduli", "method": {"name": "small strains, starting from the crystal as relaxed in revPBE+D3", "program": "our DFT code", "run_in": "revPBE+D3", "as_run": ["Our DFT code strained the relaxed crystal, in revPBE+D3."], "in_general": "The cell is strained slightly along each independent direction, its atoms are relaxed, and the elastic constants are read from the stresses, in the ground state's own method and magnetic order. The moduli are Hill's means for a dense polycrystal at 0 K. They say how a perfect crystal gives at first, and nothing of when it yields or breaks. Our DFT code, VASP or ABINIT gives the forces and stresses, and our own scripts fit the constants to them. Outside our DFT code they also relax the atoms, and they correct VASP's stress for its cutoff."}, "notes": ["Our DFT code strained the relaxed crystal, in revPBE+D3."], "structure": {"cell": {"a": 8.886, "b": 7.911, "c": 12.521, "beta": 90.04}, "sites": [["K", "4e", 0.0095, 0.0538, 0.3305], ["Pb", "4e", 0.2464, 0.5653, 0.4938], ["Pb", "4e", 0.5056, 0.0153, 0.3252], ["Cl", "4e", 0.0408, 0.1794, 0.0836], ["Cl", "4e", 0.2657, 0.6879, 0.721], ["Cl", "4e", 0.2737, 0.1573, 0.8118], ["Cl", "4e", 0.2773, 0.5391, 0.9984], ["Cl", "4e", 0.4581, 0.1671, 0.0978]], "relaxed_in": "revPBE+D3", "starting_structure": "a measured one from the Crystallography Open Database"}, "values": {"bulk_modulus_in_GPa": 25, "shear_modulus_in_GPa": 12, "Young's_modulus_in_GPa": 31}, "notes_on_the_results": {"notes": ["Elastic constants in GPa (atoms relaxed under strains of about 1%, x along a and y in the plane of a and b): C₁₁ = 42.8, C₁₂ = 19.7, C₁₃ = 19.6, C₂₂ = 36.3, C₂₃ = 15.5, C₃₃ = 37.3, C₄₄ = 13.0, C₅₅ = 12.0, C₆₆ = 15.7, C₁₅ = 0.8, C₂₅ = 0.0, C₃₅ = 0.1, C₄₆ = 0.1.", "A polycrystal, by Hill's mean: bulk modulus 24.9 GPa, shear modulus 12.0 GPa, Young's modulus 31.1 GPa, Poisson's ratio 0.29."]}, "run_times": {"this_calculation": ["Our DFT code, revPBE+D3 relaxation in a fixed cell for the elastic constants, 9 runs (32 atoms, 24 k-points): from 9 s (1 step) to 99 s (5 steps) on 16 vCPUs, summing to 7.0 min."]}}